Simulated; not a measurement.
{"formula": "RaBi2Nb2O9", "space_group": "Fmm2", "property": "relaxed structure and formation energy", "method": {"name": "r²SCAN", "program": "dft", "known_error": "On oxides and halides in our tests, it missed measured formation enthalpies by 0.07 eV per atom and volumes by 1% on average."}, "notes": ["A learned potential took the relaxation's first steps, and DFT finished it. No distortion of lower symmetry was looked for, except any that an order of spins or orbitals brings, so the crystal may be unstable against one.", "The values with spin–orbit coupling rest on a further run, with no atom moved. All the others leave it out. In our tests on four compounds of Pb, formation energies lay 0.12 eV per atom below measured enthalpies on average without the coupling, and 0.03 below with it.", "The hull is built from a list of measured and predicted phases of these elements, in the same method. Most of those were relaxed by a learned potential and then loosely by DFT, which in a few left the potential's cell as it was.", "In our tests the cohesive energies of 22 transition metals missed by 0.4 eV per atom on average, and a compound carries its elements' errors in proportion.", "Without spin–orbit coupling, which lowers free atoms of Tl, Pb, Bi and Po, the cohesive energy is too high.", "A label such as O1 counts that element's sites, in the structure's order.", "The formation energy is relative to bcc Ra, rhombohedral Bi, bcc Nb and O₂ molecules.", "Nearly all the compounds of Ra from which the hull is built are copies of like elements' compounds, so a missing competing phase is likelier than usual.", "Radium has no stable isotope, so this crystal is radioactive.", "With spin–orbit coupling a gap in r²SCAN is usually too narrow, so it needn't be nearer the real one than the gap without."], "values": {"formation_energy_eV_per_atom": -2.424, "energy_above_hull_meV_per_atom": 20, "cohesive_energy_eV_per_atom": 5.6, "band_gap_eV": 2.78, "gap_is_direct": false, "least_direct_gap_eV": 3.02, "density_g_per_cm3": 7.89, "volume_Å3_per_atom": 14.63, "magnetic_order": "none", "formation_energy_with_spin_orbit_eV_per_atom": -2.359, "band_gap_with_spin_orbit_eV": 2.67, "least_direct_gap_with_spin_orbit_eV": 2.96, "dimensions_of_bonding": 3, "is_polar": true, "nearest_neighbours_Å": {"Nb–O": 1.86, "Bi–O": 2.15, "Ra–O": 2.79}, "neighbours": {"Ra": "12 O at 2.79 to 2.94 Å [RaO₁₂ cuboctahedron]", "Bi": "5 O (2 at 2.15, 1 at 2.27 and 2 at 2.61 Å) [2 more O at 3.14 Å]", "Nb": "6 O (3 at 1.86 to 1.90 and 3 at 2.16 to 2.19 Å) [NbO₆ octahedron, uneven bonds, angles 83 to 100°]", "O1": "2 Nb at 2.19 Å (171° apart) and 4 Ra (1 at 2.79, 2 at 2.84 and 1 at 2.94 Å)", "O2": "4 Bi (2 at 2.15 and 2 at 2.61 Å, the nearest two 122° apart)", "O3": "1 Nb at 1.86 Å and 1 Bi at 2.27 Å (Nb–O–Bi 125°)", "O4": "2 Nb at 1.90 and 2.16 Å (169° apart) and 2 Ra at 2.84 and 2.91 Å"}, "shortest_distances_of_other_pairs_Å": {"Ra–Nb": 3.53, "Bi–Nb": 3.67, "Bi–Bi": 3.75}, "lowest_mixture_of_other_formulas": [{"formula": "Bi3NbO7", "space_group": "P-1", "share_of_atoms": 0.524, "formation_energy_eV_per_atom": -1.846, "structure_is_by_analogy": true}, {"formula": "RaNb2O6", "space_group": "C222_1", "share_of_atoms": 0.286, "formation_energy_eV_per_atom": -3.088, "structure_is_by_analogy": true}, {"formula": "Ra5Nb4O15", "space_group": "P-3m1", "share_of_atoms": 0.191, "formation_energy_eV_per_atom": -3.122, "structure_is_by_analogy": true}], "energy_above_that_mixture_meV_per_atom": 20}, "structure": {"cell": {"a": 5.685, "b": 25.113, "c": 5.74}, "sites": [["Ra", "4a", 0, 0, 0], ["Bi", "8c", 0, 0.2013, 0.1162], ["Nb", "8c", 0, 0.0871, 0.5162], ["O", "4a", 0, 0, 0.4869], ["O", "8b", 0.25, 0.25, 0.2988], ["O", "8c", 0, 0.1606, 0.4702], ["O", "16e", 0.2487, 0.0814, 0.7349]], "relaxed_in": "r²SCAN", "before_relaxation": {"source": "a guess, made by putting other elements into another crystal's structure, with its cell estimated from like compounds, by learned potentials and a fit to DFT's volumes", "space_group": "Cmc2_1", "cell": {"a": 25.195, "b": 5.638, "c": 5.691}, "sites": [["Ra", "4a", 0, 0.2491, 0], ["Bi", "8b", 0.2009, 0.27, 0.1053], ["Nb", "8b", 0.088, 0.2513, 0.5145], ["O", "4a", 0, 0.2449, 0.4924], ["O", "8b", 0.079, 0.4985, 0.7411], ["O", "8b", 0.0832, 0.0005, 0.2405], ["O", "8b", 0.1612, 0.2788, 0.4757], ["O", "8b", 0.2499, 0.4834, 0.7964]]}}, "notes_on_the_results": {"notes": ["The crystal's relaxation began in space group Cmc2_1 with 28 atoms in the primitive cell, and ended within 0.03 Å of the higher symmetry of space group Fmm2.", "Through its 12 O, Ra shares faces with 4 Ra and 8 Nb, and corners with 4 Ra. Through its 5 O, Bi shares edges with 4 Bi, and corners with 4 Bi (Bi–O–Bi 116°) and 1 Nb. Through its 6 O, Nb shares faces with 4 Ra, and corners with 1 Bi and 5 Nb (Nb–O–Nb 169 to 171°).", "No other structure of this formula was found to lie lower.", "No moments survive from a start with parallel spins.", "The band gap is indirect, from the zone-boundary point k = (0, 0, 1) to Γ. The least direct gap lies at the zone-boundary point k = (0, 1, 0). Here k is in the reciprocal axes of the conventional cell.", "Without spin–orbit coupling, a wide gap in r²SCAN of an oxide of Bi is typically within about 10% of the measured edge of absorption."]}, "run_times": {"relaxation_and_ground_state": ["The learned potential PET-MAD, first guess at the structure, which DFT may not use (28 atoms): 10 s on 4 vCPUs (Intel Xeon).", "r²SCAN single point, 4 runs: from 10 s (14 atoms, 35 k-points) to 62 s (28 atoms, 20 k-points, spin-polarised) on 4 vCPUs (AMD EPYC), summing to 2.0 min.", "r²SCAN relaxation, 2 runs (28 atoms): 35 s (100 k-points, 2 steps) and 1.7 min (20 k-points, 17 steps) on 16 vCPUs (AMD EPYC).", "r²SCAN relaxation (14 atoms, 40 k-points, 2 steps): 22 s on 4 vCPUs (AMD EPYC).", "r²SCAN single point with band energies, 2 runs (14 atoms, 40 k-points): 16 s (bands at 12 k-points) and 28 s (bands at 68 k-points) on 4 vCPUs (AMD EPYC).", "r²SCAN+SOC single point with band energies, 2 runs (14 atoms, 35 k-points): 31 s (bands at 9 k-points) and 15 min (with a search for the band edges over many further k-points) on 16 vCPUs (Intel Xeon).", "Together these used 5.1 vCPU-hours."]}}